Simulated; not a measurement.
{"formula": "Na4ThS4", "space_group": "C2/m", "property": "Bader charges", "method": {"name": "r²SCAN+rVV10, with Bader's analysis of the density", "program": "our DFT code", "known_error": "In our tests on over 100 crystals, our DFT code's and VASP's mean charges of an element differed by 0.01 e in the median, and by about 0.3 e at most, in perchlorates, where our DFT code's match a calculation with all the electrons."}, "notes": ["Sites are numbered by element in the order of the structure's list, and are given only where an element's atoms differ by 0.05 e or more.", "A Bader charge is not an oxidation state: in a salt it's usually smaller, and in an alloy it also counts how the atoms share the space.", "Our own script averages the atoms' charges, and gives any maximum of the density on a bond between two like atoms of a non-metal or metalloid to those atoms.", "The values leave out spin–orbit coupling.", "The remaining notes are on the crystal's structure and ground state.", "The gap in r²SCAN+rVV10 is typically 20 to 30% too narrow, by our tests."], "values": {"mean_charges_e": {"Na": 0.85, "Th": 2.36, "S": -1.44}, "charges_of_unlike_sites_e": {"S1": -1.47, "S2": -1.41}, "mean_basin_volumes_Å3": {"Na": 10.0, "Th": 21.0, "S": 38.7}}, "structure": {"cell": {"a": 13.54, "b": 4.158, "c": 9.911, "beta": 122.08}, "sites": [["Na", "4i", 0.2035, 0, 0.8183], ["Na", "4i", 0.3622, 0, 0.6089], ["Th", "2a", 0, 0, 0], ["S", "4i", 0.212, 0, 0.2848], ["S", "4i", 0.4207, 0, 0.1134]], "relaxed_in": "r²SCAN+rVV10", "starting_structure": "a calculated one from the Alexandria database"}, "ground_state": {"method": "r²SCAN+rVV10", "program": "our DFT code", "energy_above_hull_meV_per_atom": 49, "magnetic_order": "none"}, "notes_on_the_results": {"notes": ["The basins leave out 9% of the cell, where the density is under 0.001 electrons per bohr³."]}, "run_times": {"this_property": ["Our DFT code, r²SCAN+rVV10 single point with Bader charges (9 atoms, 180 k-points): 35 s on 4 vCPUs (Intel Xeon)."]}}